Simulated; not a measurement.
{"title": "Ligand exchange on a hydrogen-ended face, on Si(100)-(2×1), with one H on each dimer atom: InCl₃ monomer binds at Si–H and loses Cl as HCl", "sort": "ligand exchange on a hydrogen-ended face", "process": "Steps of this sort occur in a precursor's half-cycle of atomic layer deposition. These molecules and this surface are one of many combinations that were calculated for comparison, and need not be a working process.", "equation": "Si–H* + InCl₃ → Si–InCl₂* + HCl", "notation": "A star marks what is bound to the surface. InCl₃ arrives as a monomer. Such compounds can form dimers or chains, and the energies leave out what it takes to part those.", "surface": "Si(100)-(2×1), with one H on each dimer atom", "molecules": ["InCl₃, indium trichloride", "HCl, hydrogen chloride"], "series": [{"series": "on several surfaces: InCl₃ monomer binds at X–H and loses Cl as HCl", "what_changes": "the surface", "here": "Si(100)-(2×1), with one H on each dimer atom"}, {"series": "on Si(100)-(2×1), with one H on each dimer atom: MCl₃ binds at Si–H and loses Cl as HCl", "what_changes": "the central atom M", "here": "In (monomer)"}, {"series": "on Si(100)-(2×1), with one H on each dimer atom: InL₃ binds at Si–H and loses L as HL", "what_changes": "the ligand L", "here": "Cl (monomer)"}], "method": {"slab": "The slab was cut from the bulk crystal, with 7 atomic layers and an H-capped back. The lowest 2 layers and their H are held. The cell has r²SCAN+rVV10's own lattice constants. This is the flat monohydride, whereas a wafer that was last cleaned in HF is rougher and richer in H. For this record DFT relaxed all but the 32 held atoms of the slab's 80 (Si₅₆H₂₄), in a periodic cell of 10.87 by 10.87 Å at 90° (1.18 nm²) that is 25 Å high. Any DFT that went into making the slab beforehand, as for its lattice constants, was done in our DFT code, another plane-wave PAW code.", "dft": "Plane-wave PAW DFT in VASP 6.6.1, with a cutoff of 500 eV, a 2×2 mesh of k-points shifted from Γ by 0.5 and 0.5 of a step, Gaussian smearing of 0.01 eV and a dipole correction. Each gas is one molecule in a box, at the same cutoff. The PAW datasets are VASP's Cl_h, H_GW, In_d and Si, whose projectors are applied in real space on slabs. Structures were converged on r²SCAN+rVV10's own forces, to 0.03 eV/Å unless a doubt says otherwise, by our optimiser, in which a learned potential only chooses the next point. Each energy is then a single point from a fresh start, with its total moment held at a whole number. Where a closed shell on a slab had orbitals that polarise easily, or a narrow gap, a start with opposed moments was tried too, and a triplet if that won, if the gap was narrow or, in r²SCAN+rVV10, if one atom had filled and empty levels close together. A molecule with a small gap was tried at other total moments. Other methods began from r²SCAN+rVV10's moments, and on a slab kept an open shell's total. The lowest state is given, and that search can miss a lower one. The values in HSE06-D3(BJ), rev-vdW-DF2 and RPBE are such single points on r²SCAN+rVV10's structures, and not those methods' own minima or saddles. RPBE has no dispersion term, so can put a state that dispersion binds, as it does a large adsorbed molecule, far too high. Short launches in RPBE start each run, seed its spins, and print the charges of r²SCAN+rVV10's orbitals, which they then hold still. Their energies and forces, of which VASP can warn, aren't used.", "search": "Paths were searched with the potential PET-MAD (PET-MAD-S 1.6, learned from r²SCAN without spin), with D3(BJ) added. From 2 choices of reacting atoms it relaxed 203 poses with the bonds half made, tried to climb from 15 of them to saddles, and drove the bonds from 20 other starts, and found 35 paths, repeats included. A second learned potential made 129 further searches for saddles and relaxed 200 poses of the adsorbed gas. 6 of the lowest paths were then tried in DFT. The record gives one that runs downhill from the gas if there is one, and otherwise the lowest, preferring those without side reactions. Each saddle has a negative curvature in DFT, and was followed down on both sides. A lower path, or another reaction altogether, may exist. Any barrier between the gas and the path's start wasn't searched for in DFT.", "clusters": "A value “on a cluster” is the slab's in HSE06-D3(BJ), plus the named method's less HSE06-D3(BJ)'s on H16Cl3InSi9, which is cut from each structure around the reacting atoms, with H on its 12 cut bonds. A gas is its own cluster. Those runs are PySCF's, all-electron and scalar-relativistic (X2C), with density fitting and no counterpoise correction. The functionals are in x2c-TZVPPall with added diffuse functions, and the VV10 and rVV10 terms are evaluated on densities that were converged without them. Whatever the cluster leaves out, such as most of a molecule's binding by dispersion, stays the hybrid's. As a test of the cut, the change from r²SCAN+rVV10 to HSE06-D3(BJ) in the barrier differs by 0.01 eV between cluster and slab, or 1% of that value. In six other cases, ωB97M-V's values on a cluster lay a mean 0.07 eV (6%) from its values on the whole slab in our DFT code, mostly binding more, and 0.19 eV (25%) for one adsorption.", "zero_point_terms": "They are harmonic, from the vibrations of 10 atoms at and around the reacting bonds, with all the others held. Each is for r²SCAN+rVV10's own states, and needn't suit a method whose value is between others. DFT's are from central differences of 0.03 Å, which soften the turning of an X–H, so that a free H₂'s or HF's reads up to about 200i cm⁻¹. "}, "known_errors": ["This sort of step hasn't been checked against measurements. Where 17 of our saddles' energies from the gas were set against experiments, mostly for small molecules on silicon and metals, r²SCAN+rVV10 was off by 0.38 eV on average (70% of their mean size), and too low in 16. On the same structures the error was 0.30 eV (55%) in rev-vdW-DF2, 0.28 eV (51%) in RPBE. These checks, and any counts of repeated searches, are from calculations in our DFT code, another code. On our DFT code's structures for 81 cases, VASP's barriers and energies differed from that code's by a mean 0.016 eV in r²SCAN+rVV10 (1.4% of their mean size), by 0.009 eV or less in HSE06-D3(BJ) and RPBE (under 1%), and by 0.031 eV in rev-vdW-DF2 (3%). In the 38 quickest of 64 cases that were repeated whole, r²SCAN+rVV10's values differed by a median 0.013 eV (1%). But three of those searches ended with another path or site, and had values up to fourfold, or 1.5 eV, apart.", "In 97 random steps of this kind, searched with one potential, a second search with twice the tries found a path more than 0.1 eV lower, or one with no barrier, in 16, where barriers averaged 0.9 eV. Three slower ones hadn't ended, and neither search can find a mechanism that wasn't among its routes.", "In our DFT code, a finer k-mesh moved barriers and reaction energies by under 0.01 eV on average (under 1%), and by 0.17 eV at most.", "Energies are electronic ones, extrapolated to no smearing, with no zero-point, thermal or entropy terms and no spin–orbit coupling. They hold for this slab and coverage, and the slab's size wasn't varied for this case."], "doubts": ["Some of these results are doubtful; see the notes after them."], "reacting_bonds": {"site_and_mechanism": "at a SiH bonded to three Si, with that group's own hydrogen", "bonds_to_form": ["H79–Cl82", "In81–Si55"], "bonds_to_break": ["Si55–H79"], "bonds_free_to_break_or_stay": ["In81–Cl82"]}, "outcome": "One saddle was found on the path.", "values": [{"quantity": "barrier", "definition": "The energy of the saddle less that of the adsorbed complex. The path itself starts 0.64 eV above the latter, and no barrier between those two was calculated.", "eV": {"r²SCAN+rVV10": 1.06, "HSE06-D3(BJ)": 1.09, "rev-vdW-DF2": 0.94, "RPBE": 1.12, "ωB97M-V on a cluster": 1.35}, "agreement": "The slab's 3 methods with dispersion span 0.15 eV, or 14% of r²SCAN+rVV10's value.", "zero_point_term_to_add_eV": {"r²SCAN+rVV10": -0.11}}, {"quantity": "saddle's energy from the gas", "definition": "The energy of the saddle less that of the reactants apart. It's negative where the saddle lies below the gas's level.", "eV": {"r²SCAN+rVV10": 0.33, "HSE06-D3(BJ)": 0.19, "rev-vdW-DF2": 0.25, "RPBE": 1.36, "ωB97M-V on a cluster": 0.54}, "agreement": "The slab's 3 methods with dispersion agree on the sign, and span 0.14 eV, or 42% of r²SCAN+rVV10's value. RPBE, without dispersion, has the same sign as r²SCAN+rVV10.", "zero_point_term_to_add_eV": {"r²SCAN+rVV10": -0.1}}, {"quantity": "reverse barrier", "definition": "The energy of the saddle less that of the path's end.", "eV": {"r²SCAN+rVV10": 0.74, "HSE06-D3(BJ)": 0.84, "rev-vdW-DF2": 0.7, "RPBE": 0.94, "ωB97M-V on a cluster": 1.0}, "agreement": "The slab's 3 methods with dispersion span 0.14 eV, or 19% of r²SCAN+rVV10's value.", "zero_point_term_to_add_eV": {"r²SCAN+rVV10": -0.11}}, {"quantity": "largest rise", "definition": "Each method's own largest rise from one state to a later one, between the reactants and the products, among the states that it calculated. In r²SCAN+rVV10 it's from the adsorbed complex to the saddle.", "eV": {"r²SCAN+rVV10": 1.06, "HSE06-D3(BJ)": 1.09, "rev-vdW-DF2": 0.94, "RPBE": 1.36, "ωB97M-V on a cluster": 1.35}, "agreement": "The slab's 3 methods with dispersion span 0.15 eV, or 14% of r²SCAN+rVV10's value.", "zero_point_term_to_add_eV": {"r²SCAN+rVV10": -0.11}}, {"quantity": "adsorption energy", "definition": "The energy of the adsorbed complex less that of the reactants apart. It's negative where the gas binds, before it reacts. Only places near the reacting sites were searched.", "eV": {"r²SCAN+rVV10": -0.74, "HSE06-D3(BJ)": -0.9, "rev-vdW-DF2": -0.69, "RPBE": 0.24, "ωB97M-V on a cluster": -0.81}, "agreement": "The slab's 3 methods with dispersion agree on the sign, and span 0.21 eV, or 28% of r²SCAN+rVV10's value. RPBE, without dispersion, has the opposite sign to r²SCAN+rVV10.", "zero_point_term_to_add_eV": {"r²SCAN+rVV10": 0.01}}, {"quantity": "reaction energy", "definition": "The energy of the products apart less that of the reactants apart. It's negative where the step releases energy. The surface after was relaxed from this path's end, and may not be in its lowest form.", "eV": {"r²SCAN+rVV10": 0.01, "HSE06-D3(BJ)": -0.23, "rev-vdW-DF2": -0.08, "RPBE": 0.32, "ωB97M-V on a cluster": -0.06}, "agreement": "The slab's 3 methods with dispersion lie on both sides of zero, and span 0.24 eV.", "zero_point_term_to_add_eV": {"r²SCAN+rVV10": -0.04}}, {"quantity": "reaction energy before anything leaves", "definition": "The energy of the path's end less that of the reactants apart.", "eV": {"r²SCAN+rVV10": -0.42, "HSE06-D3(BJ)": -0.65, "rev-vdW-DF2": -0.45, "RPBE": 0.42, "ωB97M-V on a cluster": -0.45}, "agreement": "The slab's 3 methods with dispersion agree on the sign, and span 0.23 eV, or 55% of r²SCAN+rVV10's value. RPBE, without dispersion, has the opposite sign to r²SCAN+rVV10.", "zero_point_term_to_add_eV": {"r²SCAN+rVV10": 0.01}}, {"quantity": "desorption energy of what leaves", "definition": "The energy of the products apart less that of the path's end. It includes the surface's relaxation afterwards, and no barrier to it was searched for.", "eV": {"r²SCAN+rVV10": 0.43, "HSE06-D3(BJ)": 0.42, "rev-vdW-DF2": 0.37, "RPBE": -0.1, "ωB97M-V on a cluster": 0.39}, "agreement": "The slab's 3 methods with dispersion agree on the sign, and span 0.06 eV, or 14% of r²SCAN+rVV10's value. RPBE, without dispersion, has the opposite sign to r²SCAN+rVV10.", "zero_point_term_to_add_eV": {"r²SCAN+rVV10": -0.05}}], "rate_constants": {"about": "log₁₀ of rates in s⁻¹ over one saddle at one site, by harmonic transition-state theory. Each takes its method's energies, and r²SCAN+rVV10's quantum vibrations of the atoms that the zero-point terms cover, with those under 50 cm⁻¹ raised to that. The spread is that of the methods with dispersion. It isn't the whole error, since tunnelling, other paths, anharmonic motion and the other atoms' entropy are left out. None is given where a barrier is too low for the theory, or from a molecule that the method binds by under 3kT. They haven't been checked against measurements, and aren't rates of growth or etching.", "tables": [{"of": "From the gas over the saddle. It's for a free site and an ideal gas at 1 Torr, and holds while adsorbed molecules mostly desorb again. None is given where they would mostly fill the site.", "rates": [{"celsius": 100, "log10_per_second": {"r²SCAN+rVV10": -2.6, "HSE06-D3(BJ)": -0.7, "rev-vdW-DF2": -1.6, "RPBE": -16.5, "ωB97M-V on a cluster": -5.5}, "spread_in_decades": 4.8}, {"celsius": 200, "log10_per_second": {"r²SCAN+rVV10": -1.7, "HSE06-D3(BJ)": -0.2, "rev-vdW-DF2": -0.9, "RPBE": -12.7, "ωB97M-V on a cluster": -4.0}, "spread_in_decades": 3.8}, {"celsius": 300, "log10_per_second": {"r²SCAN+rVV10": -1.1, "HSE06-D3(BJ)": 0.1, "rev-vdW-DF2": -0.4, "RPBE": -10.2, "ωB97M-V on a cluster": -3.0}, "spread_in_decades": 3.1}, {"celsius": 400, "log10_per_second": {"r²SCAN+rVV10": -0.6, "HSE06-D3(BJ)": 0.4, "rev-vdW-DF2": -0.1, "RPBE": -8.3, "ωB97M-V on a cluster": -2.2}, "spread_in_decades": 2.6}]}, {"of": "From the adsorbed complex over the saddle. The molecule can desorb instead, so this doesn't rank gases by how readily they react.", "rates": [{"celsius": 100, "log10_per_second": {"r²SCAN+rVV10": -0.4, "HSE06-D3(BJ)": -0.7, "rev-vdW-DF2": 1.2, "RPBE": null, "ωB97M-V on a cluster": -4.3}, "spread_in_decades": 5.5}, {"celsius": 200, "log10_per_second": {"r²SCAN+rVV10": 2.4, "HSE06-D3(BJ)": 2.2, "rev-vdW-DF2": 3.7, "RPBE": null, "ωB97M-V on a cluster": -0.7}, "spread_in_decades": 4.4}, {"celsius": 300, "log10_per_second": {"r²SCAN+rVV10": 4.3, "HSE06-D3(BJ)": 4.1, "rev-vdW-DF2": 5.3, "RPBE": null, "ωB97M-V on a cluster": 1.7}, "spread_in_decades": 3.6}, {"celsius": 400, "log10_per_second": {"r²SCAN+rVV10": 5.6, "HSE06-D3(BJ)": 5.4, "rev-vdW-DF2": 6.5, "RPBE": null, "ωB97M-V on a cluster": 3.4}, "spread_in_decades": 3.1}]}, {"of": "Backwards from the path's end over the saddle. The molecule can desorb instead, so this doesn't rank gases by how readily they react.", "rates": [{"celsius": 100, "log10_per_second": {"r²SCAN+rVV10": 3.6, "HSE06-D3(BJ)": 2.3, "rev-vdW-DF2": 4.1, "RPBE": null, "ωB97M-V on a cluster": 0.2}, "spread_in_decades": 3.9}, {"celsius": 200, "log10_per_second": {"r²SCAN+rVV10": 5.4, "HSE06-D3(BJ)": 4.4, "rev-vdW-DF2": 5.9, "RPBE": null, "ωB97M-V on a cluster": 2.7}, "spread_in_decades": 3.2}, {"celsius": 300, "log10_per_second": {"r²SCAN+rVV10": 6.6, "HSE06-D3(BJ)": 5.8, "rev-vdW-DF2": 7.0, "RPBE": null, "ωB97M-V on a cluster": 4.4}, "spread_in_decades": 2.6}, {"celsius": 400, "log10_per_second": {"r²SCAN+rVV10": 7.5, "HSE06-D3(BJ)": 6.7, "rev-vdW-DF2": 7.8, "RPBE": null, "ωB97M-V on a cluster": 5.6}, "spread_in_decades": 2.2}]}]}, "notes": ["A separate search over sites and conformers found no product of this equation alone that lies more than 0.05 eV below this path's.", "HSE06-D3(BJ)'s exact exchange is on VASP's coarser grid (PRECFOCK = Fast). "], "states": {"about": "All of these are r²SCAN+rVV10's, unless a key names another method. An atom's number is its place in the cell, and a bonded neighbour is any atom within about 1.3 times the sum of the covalent radii, which at a saddle can be a mere contact. Energies count from the surface before the step, with any arriving gas far away. An imaginary wavenumber is from DFT's curvature along a direction that the optimiser's model gave, so its size is roughly a lower limit. Stiff vibrations are the harmonic ones above 1300 cm⁻¹, of the atoms around the reacting bonds alone. A slab's gap and edges are those of the whole thin slab at its k-points, surface states and underside included, so they aren't the material's own. Those points omit Γ, so they can overstate even the slab's gap, and serve only to compare states. Where a molecule has no bound empty level, its LUMO is a state of its box. The dipole is the whole cell's, and is positive where its positive end is on top. Bader's charges are left out where their basins were doubtful, and on a slab with covalent bonds between like atoms, where their signs can mislead. Hirshfeld's are on another scale, and are usually several times smaller. ", "in_order": [{"state": "the surface before the step", "is": "a minimum", "lengths_Å": {"Si55–H79": 1.49}, "stiff_vibrations_per_cm": [2152, 2159], "bonded_neighbours_Å": {"Si55": "H79 1.49, Si47 2.35, Si42 2.35, Si54 2.41", "H79": "Si55 1.49"}, "hirshfeld_charges_e": {"Si55": 0.07, "H79": -0.07}, "gap_eV": {"r²SCAN+rVV10": 1.69, "HSE06-D3(BJ)": 2.12}, "band_edges_from_the_vacuum_eV": {"r²SCAN+rVV10": {"highest_filled": -5.26, "lowest_empty": -3.56}, "HSE06-D3(BJ)": {"highest_filled": -5.49, "lowest_empty": -3.37}}, "dipole_e_Å": 0.04}, {"state": "the arriving gas", "is": "a molecule of InCl₃", "lengths_Å": {"In81–Cl82": 2.3}, "bonded_neighbours_Å": {"In81": "Cl82 2.30, Cl83 2.30, Cl84 2.30", "Cl82": "In81 2.30"}, "hirshfeld_charges_e": {"In81": 0.61, "Cl82": -0.2}, "homo_lumo_gap_eV": {"r²SCAN+rVV10": 4.8, "HSE06-D3(BJ)": 5.73}}, {"state": "the adsorbed complex", "is": "a minimum off the path, the lowest that was found with the gas whole, which may lie at another site", "energy_eV": -0.74, "lengths_Å": {"In81–Cl82": 2.33, "In81–H79": 2.01, "In81–Si55": 3.43}, "stiff_vibrations_per_cm": [1955, 2169], "bonded_neighbours_Å": {"Si55": "H79 1.54, Si42 2.35, Si47 2.35, Si54 2.39", "H79": "Si55 1.54, In81 2.01", "In81": "H79 2.01, Cl83 2.31, Cl84 2.33, Cl82 2.33", "Cl82": "In81 2.33"}, "hirshfeld_charges_e": {"Si55": 0.09, "H79": -0.09, "In81": 0.54, "Cl82": -0.17}, "gap_eV": {"r²SCAN+rVV10": 1.65, "HSE06-D3(BJ)": 2.08}, "dipole_e_Å": -0.38, "other_bonds_since_the_reactants": "H79–In81 formed"}, {"state": "the path's start", "is": "a minimum", "energy_eV": -0.1, "lengths_Å": {"H79–Cl82": 2.9, "In81–Si55": 2.62, "Si55–H79": 1.62, "In81–Cl82": 2.42}, "other_bonds_since_the_reactants": "Si42–H79 formed, and Si42–Si55 parted"}, {"state": "the saddle", "is": "a saddle", "energy_eV": 0.33, "lengths_Å": {"H79–Cl82": 1.77, "In81–Si55": 2.6, "Si55–H79": 1.88, "In81–Cl82": 2.58}, "angles_deg": {"Si55–H79–Cl82": 141, "In81–Cl82–H79": 69, "H79–Si55–In81": 67, "Cl82–In81–Si55": 83}, "imaginary_wavenumber_per_cm": 809, "stiff_vibrations_per_cm": [2172], "bonded_neighbours_Å": {"Si55": "H79 1.88, Si47 2.36, Si54 2.40, Si42 2.51, In81 2.60", "H79": "Si42 1.86, Si55 1.88", "In81": "Cl83 2.32, Cl84 2.37, Cl82 2.58, Si55 2.60", "Cl82": "In81 2.58"}, "hirshfeld_charges_e": {"Si55": 0.01, "H79": 0.0, "In81": 0.4, "Cl82": -0.1}, "gap_eV": {"r²SCAN+rVV10": 1.66, "HSE06-D3(BJ)": 2.09}, "dipole_e_Å": -0.72, "other_bonds_since_the_reactants": "Si42–H79 formed"}, {"state": "the path's end", "is": "a minimum", "energy_eV": -0.42, "lengths_Å": {"H79–Cl82": 1.31, "In81–Si55": 2.55, "Si55–H79": 3.88, "In81–Cl82": 2.86}, "stiff_vibrations_per_cm": [2166, 2566], "bonded_neighbours_Å": {"Si55": "Si47 2.35, Si42 2.36, Si54 2.40, In81 2.55", "H79": "Cl82 1.31", "In81": "Cl83 2.34, Cl84 2.37, Cl82 2.86, Si55 2.55", "Cl82": "H79 1.31, In81 2.86"}, "hirshfeld_charges_e": {"Si55": -0.03, "H79": 0.09, "In81": 0.38, "Cl82": 0.04}, "gap_eV": {"r²SCAN+rVV10": 1.69, "HSE06-D3(BJ)": 2.12}, "dipole_e_Å": -0.54}, {"state": "the surface after the step", "is": "a minimum", "lengths_Å": {"In81–Si55": 2.54}, "stiff_vibrations_per_cm": [2163], "bonded_neighbours_Å": {"Si55": "Si47 2.35, Si42 2.36, Si54 2.41, In81 2.54", "In81": "Cl83 2.33, Cl84 2.36, Si55 2.54"}, "hirshfeld_charges_e": {"Si55": -0.03, "In81": 0.44}, "gap_eV": {"r²SCAN+rVV10": 1.69, "HSE06-D3(BJ)": 2.12}, "band_edges_from_the_vacuum_eV": {"r²SCAN+rVV10": {"highest_filled": -6.07, "lowest_empty": -4.38}, "HSE06-D3(BJ)": {"highest_filled": -6.31, "lowest_empty": -4.19}}, "dipole_e_Å": -0.5}, {"state": "the leaving gas", "is": "a molecule of HCl", "lengths_Å": {"H79–Cl82": 1.28}, "stiff_vibrations_per_cm": [2972], "bonded_neighbours_Å": {"H79": "Cl82 1.28", "Cl82": "H79 1.28"}, "hirshfeld_charges_e": {"H79": 0.11, "Cl82": -0.11}, "homo_lumo_gap_eV": {"r²SCAN+rVV10": 7.79, "HSE06-D3(BJ)": 8.31}}]}, "structures": {"about": "Positions in Å of the reacting groups and the atoms that hold them, with the vacuum along +z. The slab is periodic in its plane, so two bonded atoms may be printed a cell apart. The minima and saddles are r²SCAN+rVV10's.", "the path's start": "Si42 6.69 9.30 13.60; Si47 9.63 12.16 13.71; Si54 10.45 8.60 14.95; Si55 8.99 10.47 15.21; H79 7.47 10.11 14.76; In81 7.82 11.42 17.36; Cl82 5.53 10.92 16.77; Cl83 8.41 10.69 19.49; Cl84 8.13 13.77 16.99", "the saddle": "Si42 6.82 9.40 13.72; Si47 9.59 12.15 13.68; Si54 10.39 8.60 14.93; Si55 8.76 10.37 14.98; H79 6.92 10.33 15.33; In81 8.14 11.37 17.30; Cl82 5.74 10.89 16.51; Cl83 8.43 10.42 19.40; Cl84 8.18 13.74 17.23", "the path's end": "Si42 6.87 9.44 13.72; Si47 9.60 12.16 13.69; Si54 10.38 8.65 14.93; Si55 8.69 10.36 14.90; H79 5.48 9.54 16.93; In81 8.24 11.23 17.25; Cl82 5.43 10.76 17.39; Cl83 8.77 10.20 19.28; Cl84 7.97 13.57 17.49"}, "notes_on_the_results": {"doubts": ["The path's start lies 0.64 eV above the adsorbed complex. No path up to it was converged, so a higher saddle may lie there. Or a much easier way may start from that complex.", "By the path's start, Si42–Si55 parted too. The equation doesn't show that, and the energies include it."]}, "run_times": ["search for the step's paths with the learned potential PET-MAD and D3(BJ) (84 atoms): 845 s on 16 vCPUs (AMD EPYC).", "first guesses at the step's saddles with the learned potential PET-MAD and D3(BJ) (84 atoms): 282 s on 16 vCPUs (AMD EPYC).", "searches for saddles and their ends with a learned potential, and not DFT, 3 runs (84 atoms): 6 to 66 s each on one shared H100.", "relaxations with a learned potential, and not DFT, 2 runs (82 to 84 atoms): 15 to 26 s each on one shared H100.", "checks of the proposed structures with the learned potential PET-MAD and D3(BJ), 2 runs (84 atoms): 20 to 119 s each on 8 vCPUs (AMD EPYC, Intel Xeon).", "search for the lowest product with the learned potential PET-MAD and D3(BJ) (84 atoms): 136 s on 16 vCPUs (Intel Xeon).", "single points of a molecule or a capped cluster in HSE06-D3(BJ), ωB97M-V, r²SCAN+rVV10, in a triple-zeta basis, in PySCF, 3 runs (2 to 25 atoms): 8 to 262 s each on 8 vCPUs (AMD EPYC, Intel Xeon).", "single points of a molecule or a capped cluster in HSE06-D3(BJ), ωB97M-V, r²SCAN+rVV10, in a triple-zeta basis, in PySCF, 4 runs (27 to 29 atoms): 309 to 395 s each on 16 vCPUs (AMD EPYC)."]}